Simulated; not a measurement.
{"formula": "Y3RhZn2", "space_group": "Cmmm", "property": "relaxed structure and formation energy", "method": {"name": "r²SCAN", "program": "dft", "known_error": "On alloys and other crystals with few anions or none in our tests, it missed measured formation enthalpies by 0.05 eV per atom and volumes by 1.5% on average. Its competing phases and elements may have used any of our builds. Put on one zero, their energies agreed within 0.13 meV per atom in nine of ten, but about one magnetic run in fifty ended in another state."}, "notes": ["A learned potential took the relaxation's first steps, and DFT finished it. No distortion of lower symmetry was looked for, except any that an order of spins or orbitals brings, so the crystal may be unstable against one.", "The hull is built from a list of measured and predicted phases of these elements, in the same method. Most of those were relaxed by a learned potential and then loosely by DFT, which in a few left the potential's cell as it was.", "In our tests the cohesive energies of 22 transition metals missed by 0.4 eV per atom on average, and a compound carries its elements' errors in proportion.", "The states at the Fermi level are averaged over about 0.1 eV.", "A label such as Y1 counts that element's sites, in the structure's order.", "The formation energy is relative to hcp Y (ferromagnetic in r²SCAN, unlike the real metal; the moments lower that metal by about 40 meV per Y atom), fcc Rh and hcp Zn."], "caution": "Some of these results are doubtful; see the notes after them.", "values": {"formation_energy_eV_per_atom": -0.559, "energy_above_hull_meV_per_atom": 7, "cohesive_energy_eV_per_atom": 4.02, "band_gap_eV": 0.0, "states_at_fermi_level_per_eV_per_atom": 0.55, "unenhanced_sommerfeld_coefficient_mJ_per_K2_per_mol_of_atoms": 1.3, "density_g_per_cm3": 6.4, "volume_Å3_per_atom": 21.64, "magnetic_order": "none", "dimensions_of_bonding": 3, "is_polar": false, "nearest_neighbours_Å": {"Y–Rh": 2.98, "Y–Zn": 3.02}, "neighbours": {"Y1": "2 Rh at 2.98 Å, 6 Zn (2 at 3.02, 2 at 3.06 and 2 at 3.07 Å) and 6 Y (1 at 3.43, 4 at 3.54 and 1 at 3.61 Å)", "Y2": "3 Rh at 3.00 Å, 5 Zn at 3.04 to 3.12 Å and 6 Y at 3.38 to 3.67 Å", "Rh": "8 Y (2 at 2.98 and 6 at 3.00 Å) and 4 Zn (2 at 3.48 and 2 at 3.52 Å)", "Zn1": "8 Y (4 at 3.02 and 4 at 3.04 Å) and 4 Rh at 3.48 Å", "Zn2": "8 Y (4 at 3.07 and 4 at 3.12 Å)", "Zn3": "8 Y (2 at 3.05, 2 at 3.06 and 4 at 3.08 Å), 4 Zn (2 at 3.50 and 2 at 3.51 Å) and 2 Rh at 3.52 Å"}, "shortest_distances_of_other_pairs_Å": {"Rh–Rh": 3.56}, "lowest_mixture_of_other_formulas": [{"formula": "Y5Rh3", "space_group": "P4/ncc", "share_of_atoms": 0.364, "formation_energy_eV_per_atom": -0.737, "structure_is_by_analogy": true}, {"formula": "Y6RhZn5", "space_group": "Cmmm", "share_of_atoms": 0.364, "formation_energy_eV_per_atom": -0.479, "structure_is_from": "Alexandria"}, {"formula": "YZn2", "space_group": "Imma", "share_of_atoms": 0.273, "formation_energy_eV_per_atom": -0.453, "structure_is_by_analogy": true}], "energy_above_that_mixture_meV_per_atom": 7}, "structure": {"cell": {"a": 4.957, "b": 14.875, "c": 7.045}, "sites": [["Y", "4k", 0, 0, 0.2437], ["Y", "8n", 0, 0.3303, 0.2397], ["Rh", "4i", 0, 0.164, 0], ["Zn", "2b", 0.5, 0, 0], ["Zn", "2c", 0.5, 0, 0.5], ["Zn", "4j", 0, 0.1662, 0.5]], "relaxed_in": "r²SCAN", "before_relaxation": {"source": "a guess, made by putting other elements into another crystal's structure, and relaxing or resizing it with learned potentials", "space_group": "Cmmm", "cell": {"a": 4.966, "b": 14.875, "c": 7.036}, "sites": [["Y", "4k", 0, 0, 0.2429], ["Y", "8n", 0, 0.3299, 0.2387], ["Rh", "4i", 0, 0.1664, 0], ["Zn", "2b", 0.5, 0, 0], ["Zn", "2c", 0.5, 0, 0.5], ["Zn", "4j", 0, 0.165, 0.5]]}}, "notes_on_the_results": {"notes": ["Learned potentials relaxed some other structures of this formula and put them higher, and DFT didn't calculate them, so one may still be lower. The nearest is in space group P4/mmm, and is estimated to lie about 5 meV per atom higher.", "The relaxed crystal is itself among the listed phases, one built by analogy with a form of Y₃RhPd₂.", "No lower state came from starting with parallel or opposed spins."]}, "run_times": {"relaxation_and_ground_state": ["The learned potential PET-MAD, first guess at the structure, which DFT may not use (12 atoms): 10 s on 4 vCPUs (Intel Xeon).", "r²SCAN single point, 8 runs (12 atoms): from 12 s (144 k-points, light settings) to 35 s (144 k-points, spin-polarised, light settings) on 4 vCPUs (AMD EPYC), summing to 3.3 min.", "r²SCAN single point, 3 runs: from 11 s (12 atoms, 360 k-points) to 19 s (24 atoms, 72 k-points, spin-polarised, light settings) on 16 vCPUs (AMD EPYC), summing to 44 s.", "r²SCAN relaxation (12 atoms, 144 k-points, 5 steps): 12 s on 16 vCPUs (AMD EPYC).", "r²SCAN single point with band energies (12 atoms, 200 k-points, bands at 190 k-points): 18 s on 16 vCPUs (AMD EPYC).", "Together these used 34 vCPU-minutes."]}}